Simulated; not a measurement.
{"formula": "SrPdAuSi2", "space_group": "I-4m2", "property": "orbital make-up of the electronic states", "method": {"name": "r²SCAN, with Löwdin's projections of the states", "program": "our DFT code", "known_error": "In our tests on 61 crystals, our DFT code and VASP agreed within 0.05 eV on a centre and 1 point on a share nine times in ten, but another choice of orbitals often changes a share by 10 to 60% of itself, and typically moves a centre by 0.1 eV, or by 0.3 for an early metal's d and 0.7 for a metal's p."}, "notes": ["Our DFT code projects the states on free atoms' orbitals, made orthogonal by Löwdin's method, and our own script averages over energy, so counts and shares are approximate.", "A shell's centre is the mean energy of the middle 80% of its filled states, over all its element's atoms, and its marks are the means around their 10% and 90% points. Its count includes its share of the bonds, so a formally empty shell has one too.", "Energies are from the Fermi level, and states are counted down to −12 eV, or −17 for Si 3p. A shell may have gaps between its marks, so its centre is a mean and needn't be a level. Weight in a distant band can pull a mark far out, and the centre too.", "Densities of states are of both spins, and are converged to about 5%, except beside narrow peaks and in dips. Those at the Fermi level are averaged over about 0.1 eV, so beside a steep edge they take in its tail.", "The rest of the states lies in shells that aren't named, such as most elements' outer s, or in no orbital, as between the atoms. Most metals' empty p shells aren't projected on, so their neighbours' counts and shares take in part of that weight.", "The empty d shell of Sr is projected on for the shares, and not for the counts.", "The d shell of Sr is wide enough to take in part of the neighbours' states, so its weight at the Fermi level can be too high.", "These states are calculated without spin–orbit coupling, which would split Au 5d."], "values": {"filled_shells": {"Pd 4d": {"electrons_per_atom": 9.4, "centre_eV": -3.39, "lower_mark_eV": -5.0, "upper_mark_eV": -1.6}, "Au 5d": {"electrons_per_atom": 9.6, "centre_eV": -5.47, "lower_mark_eV": -6.6, "upper_mark_eV": -3.4}, "Si 3p": {"electrons_per_atom": 3.2, "centre_eV": -3.31, "lower_mark_eV": -6.7, "upper_mark_eV": -0.5}}, "states_at_the_fermi_level_per_eV_per_atom": 0.41, "mean_states_per_eV_per_atom_in_ranges_from_the_fermi_level": {"−1.5 to 0 eV": 0.54, "−0.3 to 0 eV": 0.46, "0 to 0.3 eV": 0.37, "0 to 1.5 eV": 0.3}, "shares_at_the_fermi_level_percent": {"Si 3p": 42, "Sr 4d": 20, "Pd 4d": 16, "Au 5d": 7, "the rest": 15}, "states_at_the_fermi_level_per_eV_per_atom_of_its_element": {"Sr 4d": 0.42, "Pd 4d": 0.32, "Au 5d": 0.14, "Si 3p": 0.44}}, "structure": {"cell": {"a": 4.371, "c": 9.999}, "sites": [["Sr", "2a", 0, 0, 0], ["Pd", "2c", 0, 0.5, 0.25], ["Au", "2d", 0, 0.5, 0.75], ["Si", "4e", 0, 0, 0.3787]], "relaxed_in": "r²SCAN", "starting_structure": "a calculated one, made by putting other elements into a structure from the Materials Project or the Crystallography Open Database and relaxing it with the learned potential PET-OMat"}, "ground_state": {"method": "r²SCAN", "program": "our DFT code", "energy_above_hull_meV_per_atom": 19, "magnetic_order": "none"}, "notes_on_the_results": {"notes": ["Within 1.5 eV of the Fermi level the density of states, per eV and atom and averaged over about 0.1 eV, is highest (0.80) at the lower end of that range. Within 1.5 eV of the Fermi level it is lowest (0.21) at the upper end of that range."]}, "run_times": {"this_property": ["Our DFT code, r²SCAN single point with density of states, 2 runs (5 atoms, 9×9×9 k-mesh, 16×16×16 k-mesh for the density of states): 44 to 53 s each on 4 vCPUs (AMD EPYC).", "Of these, the runs added for the analysis of the shells (methods run: r²SCAN) used 3.5 vCPU-minutes.", "Of these, the runs added for the analysis of the Fermi level (methods run: r²SCAN) used 2.9 vCPU-minutes.", "A calculation may also rest on runs that weren't added for it."]}}